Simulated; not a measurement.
{"formula": "LaAuSi", "space_group": "Immm", "property": "band gap", "method": {"name": "HSE06, without phonons or spin–orbit coupling", "program": "dft", "known_error": "In our tests HSE06 closed several narrow gaps, of up to 0.3 eV, and an optical one of 0.75 eV. A zero can also be false where the real crystal has a lower symmetry."}, "caution": "The crystal's structure or ground state is in some doubt; see the notes after the results.", "values": {"band_gap_eV": 0.0, "band_gap_with_spin_orbit_eV": null}, "structure": {"cell": {"a": 4.346, "b": 7.654, "c": 8.42}, "sites": [["La", "4i", 0, 0, 0.2623], ["Au", "4g", 0, 0.3154, 0], ["Si", "4h", 0, 0.3447, 0.5]], "relaxed_in": "r²SCAN", "starting_structure": "a calculated one from the Alexandria database"}, "ground_state": {"method": "r²SCAN", "program": "dft", "energy_above_hull_meV_per_atom": 14, "band_gap_eV": 0.0, "band_gap_with_spin_orbit_eV": 0.0, "magnetic_order": "none"}, "notes_on_the_results": {"notes": ["HSE06 with spin–orbit coupling wasn't run, since so plain a metal would have no gap with it either.", "The remaining notes are on the crystal's structure and ground state.", "The crystal lies 14 meV per atom above another structure of this formula, one built by analogy with a form of YAuSi, in space group P6_3/mmc."]}, "run_times": {"this_property": ["HSE06 single point with band energies (6 atoms, 144 k-points, bands at 10 k-points): 16 s on 16 vCPUs (AMD EPYC)."]}}